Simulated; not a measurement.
{"formula": "Mn2Fe3Cr(PO4)6", "space_group": "P1", "property": "relaxed structure and formation energy", "method": {"name": "r²SCAN+U (U = 1.7 eV on Mn, 2.5 eV on Fe and 1 eV on Cr)", "program": "dft", "known_error": "On oxides and halides with a U in our tests, it missed measured formation enthalpies by 0.03 eV per atom and volumes by 1% on average. Its competing phases and elements may have used any of our builds. Put on one zero, their energies agreed within 0.13 meV per atom in nine of ten, but about one magnetic run in fifty ended in another state."}, "notes": ["A learned potential took the relaxation's first steps, and DFT finished it. No distortion of lower symmetry was looked for, except any that an order of spins or orbitals brings, so the crystal may be unstable against one.", "The hull is built from a list of measured and predicted phases of these elements, in the same method. Most of those were relaxed by a learned potential and then loosely by DFT, which in a few left the potential's cell as it was.", "The energies of the metals with a U, and of O₂, F₂ and Cl₂, each have a shift that is fitted to measured formation enthalpies.", "A label such as Mn1 counts that element's sites, in the structure's order.", "The formation energy is relative to Mn's fitted energy, Fe's fitted energy, Cr's fitted energy, black P (measured enthalpies usually start from red P or else from white P, which lies higher) and O₂'s fitted energy.", "In our tests on oxides, the gap in r²SCAN with a U missed measured ones by 0.5 eV on average, and was about as often too wide as too narrow.", "r²SCAN+U can choose the wrong magnetic order, or give one to a crystal that really has none.", "With a U, an order of the d orbitals can distort a crystal far more than it really does."], "caution": "Some of these results are doubtful; see the notes after them.", "structure": {"cell": {"a": 8.367, "b": 8.392, "c": 8.523, "alpha": 118.92, "beta": 91.07, "gamma": 118.9}, "sites": [["Mn", "1a", 0, 0, 0], ["Mn", "1a", 0.4975, 0.0009, 0.5029], ["Fe", "1a", 0.1425, 0.6996, 0.8456], ["Fe", "1a", 0.3588, 0.2891, 0.6463], ["Fe", "1a", 0.8568, 0.2949, 0.1476], ["Cr", "1a", 0.6413, 0.7126, 0.3562], ["P", "1a", 0.0378, 0.793, 0.2462], ["P", "1a", 0.2526, 0.5029, 0.4549], ["P", "1a", 0.451, 0.2103, 0.9645], ["P", "1a", 0.5518, 0.7856, 0.0385], ["P", "1a", 0.7506, 0.4963, 0.5399], ["P", "1a", 0.9568, 0.1944, 0.7451], ["O", "1a", 0.0407, 0.8309, 0.0831], ["O", "1a", 0.0907, 0.3219, 0.2617], ["O", "1a", 0.1127, 0.1681, 0.6789], ["O", "1a", 0.1947, 0.6306, 0.612], ["O", "1a", 0.2359, 0.9652, 0.4023], ["O", "1a", 0.2467, 0.0353, 0.9499], ["O", "1a", 0.3239, 0.3928, 0.5028], ["O", "1a", 0.3901, 0.8101, 0.9998], ["O", "1a", 0.4144, 0.6793, 0.4308], ["O", "1a", 0.4382, 0.1702, 0.7672], ["O", "1a", 0.4944, 0.4325, 0.1214], ["O", "1a", 0.5157, 0.5683, 0.8877], ["O", "1a", 0.5733, 0.8282, 0.24], ["O", "1a", 0.5899, 0.3153, 0.5554], ["O", "1a", 0.6018, 0.1742, 0.0089], ["O", "1a", 0.6816, 0.6149, 0.4954], ["O", "1a", 0.7534, 0.9655, 0.0558], ["O", "1a", 0.7553, 0.0157, 0.5886], ["O", "1a", 0.8215, 0.3866, 0.3881], ["O", "1a", 0.8788, 0.8141, 0.3185], ["O", "1a", 0.9104, 0.6808, 0.7344], ["O", "1a", 0.9482, 0.1622, 0.9124], ["O", "1a", 0.9923, 0.415, 0.8073], ["O", "1a", 0.9969, 0.5676, 0.1686]], "relaxed_in": "r²SCAN+U (U = 1.7 eV on Mn, 2.5 eV on Fe and 1 eV on Cr)", "before_relaxation": {"source": "a calculated one from the Materials Project", "space_group": "R3", "cell": {"a": 8.64, "c": 21.053}, "sites": [["Mn", "3a", 0, 0, 0], ["Mn", "3a", 0, 0, 0.499], ["Fe", "3a", 0, 0, 0.144], ["Fe", "3a", 0, 0, 0.3527], ["Fe", "3a", 0, 0, 0.6442], ["Cr", "3a", 0, 0, 0.8557], ["P", "9b", 0.0392, 0.6676, 0.9146], ["P", "9b", 0.0416, 0.3742, 0.4155], ["O", "9b", 0.0029, 0.1937, 0.8096], ["O", "9b", 0.0166, 0.8371, 0.9196], ["O", "9b", 0.0228, 0.1857, 0.4231], ["O", "9b", 0.137, 0.6706, 0.9754], ["O", "9b", 0.1378, 0.67, 0.8543], ["O", "9b", 0.1406, 0.4679, 0.3551], ["O", "9b", 0.166, 0.6812, 0.242], ["O", "9b", 0.1674, 0.4813, 0.743]]}}, "values": {"formation_energy_eV_per_atom": -2.241, "energy_above_hull_meV_per_atom": 49, "band_gap_eV": 0.17, "gap_is_direct": true, "least_direct_gap_eV": 0.17, "density_g_per_cm3": 3.45, "volume_Å3_per_atom": 12.03, "magnetic_order": "ferrimagnetic", "kind_of_order_is_decided_in_this_method": false, "net_moment_μB_per_formula_unit": 16.0, "dimensions_of_bonding": 3, "is_polar": true, "nearest_neighbours_Å": {"P–O": 1.5, "Cr–O": 1.84, "Fe–O": 1.9, "Mn–O": 2.02}, "neighbours": {"Mn1": "6 O (2 at 2.02, 2 at 2.04 and 2 at 2.23 Å)", "Mn2": "6 O at 2.15 to 2.31 Å", "Fe1": "6 O at 1.91 to 2.20 Å [FeO₆ octahedron, uneven bonds, angles 70 to 103°]", "Fe2 and Fe3": "6 O at 1.90 to 2.14 Å [FeO₆ octahedron, uneven bonds, angles 72 to 102°]", "Cr": "6 O at 1.84 to 2.00 Å [CrO₆ octahedron, angles 79 to 98°]", "P1, P2, P3, P4, P5 and P6": "4 O at 1.50 to 1.58 Å", "O1, O2, O5, O6, O10, O14, O17, O21 and O22": "1 P at 1.53 to 1.58 Å, 1 Mn at 2.02 to 2.23 Å and 1 Fe at 2.03 to 2.20 Å", "O3, O4, O7, O8, O12, O15, O19, O23 and O24": "1 P at 1.50 to 1.52 Å and 1 Fe at 1.90 to 1.93 Å (P–O–Fe 149 to 154°)", "O9, O13 and O18": "1 P at 1.55 to 1.56 Å, 1 Cr at 1.92 to 2.00 Å and 1 Mn at 2.17 to 2.31 Å", "O11, O16 and O20": "1 P at 1.52 to 1.54 Å and 1 Cr at 1.84 to 1.90 Å (P–O–Cr 154 to 155°)"}, "shortest_distances_of_other_pairs_Å": {"Mn–Fe": 2.93, "Mn–Cr": 2.97}, "lowest_mixture_of_other_formulas": [{"formula": "FePO4", "space_group": "P-1", "share_of_atoms": 0.5, "formation_energy_eV_per_atom": -2.197, "structure_is_from": "the Materials Project"}, {"formula": "MnPO4", "space_group": "P2_1/c", "share_of_atoms": 0.333, "formation_energy_eV_per_atom": -2.34, "structure_is_by_analogy": true}, {"formula": "CrPO4", "space_group": "Imma", "share_of_atoms": 0.167, "formation_energy_eV_per_atom": -2.47, "structure_is_from": "the Materials Project"}], "energy_above_that_mixture_meV_per_atom": 49}, "notes_on_the_results": {"notes": ["The crystal's relaxation began in space group R3 with 36 atoms in the primitive cell, and didn't keep that symmetry.", "Through its 6 O, Mn1 shares faces with 2 Fe, and corners with 6 P. Through its 6 O, Mn2 shares faces with 1 Fe and 1 Cr, and corners with 6 P. Through its 6 O, each Fe shares a face with 1 Mn, and corners with 6 P. Through its 6 O, Cr shares a face with 1 Mn, and corners with 6 P. Through its 4 O, each P shares corners with 2 Mn, 3 Fe and 1 Cr.", "The FePO₄ in the mixture lies 17 meV per atom below a measured form, which is in space group P3_121 (COD 1518115).", "No other structure of this formula was found to lie lower.", "The magnetic order is undecided, since the lowest states are too close to rank with confidence.", "Occupations of the d shells' natural orbitals, out of 1 for each spin, with U = 1 eV on Cr and 2.5 eV on Fe and 1.7 eV on Mn: Mn2, majority 1.00 × 2, 0.99 × 2, 0.95 and minority 0.09, 0.07, 0.02 × 3; Mn1, majority 1.00 × 2, 0.99 × 2, 0.53 and minority 0.18, 0.12, 0.06, 0.04 × 2; Fe2, majority 1.00, 0.99 × 4 and minority 0.22, 0.21, 0.11, 0.10, 0.07; Fe1, majority 1.00, 0.99 × 4 and minority 0.22, 0.20, 0.11 × 2, 0.08. Other sites are left out.", "The electrons with a U may settle in several states, and this is the lowest that a search found in this cell. The orbitals with a U have less symmetry than the starting structure, and the atoms were free to follow.", "The band gap is direct, at Γ. Both edges of the gap belong to the majority spin."]}, "run_times": {"relaxation_and_ground_state": ["The learned potential PET-OMat, first guess at the structure, which DFT may not use (36 atoms): 11 s on 4 vCPUs (Intel Xeon).", "r²SCAN+U single point, 78 runs (spin-polarised): from 17 s (36 atoms, 3×3×3 k-mesh) to 4.7 min (72 atoms, 60 k-points) on 16 vCPUs, summing to 79 min.", "r²SCAN+U search for the lowest filling of the orbitals, 3 runs (36 atoms, spin-polarised, light settings): from 76 s (8 k-points) to 20 min (9 k-points) on 4 vCPUs (AMD EPYC), summing to 35 min.", "r²SCAN+U relaxation, 7 runs (spin-polarised): from 1.9 min (72 atoms, 24 k-points, 6 steps) to 8.6 min (36 atoms, 98 k-points, 15 steps) on 16 vCPUs (AMD EPYC), summing to 36 min.", "r²SCAN+U single point with band energies, 2 runs (36 atoms, 120 k-points, spin-polarised): 2.3 min (bands at 22 k-points) and 5.2 min (bands at 229 k-points) on 16 vCPUs (AMD EPYC).", "Together these used 35 vCPU-hours."]}}